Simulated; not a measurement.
{"conductor": "Ir (fcc)", "boundary": "Σ9 (114)[1-10] symmetric tilt boundary", "disorientation_deg": 38.9, "guest": "Si", "series": ["The resistance that guests add to the Σ9 (114)[1-10] symmetric tilt boundary of Ir (fcc)", "The resistance that Si adds to conductors' grain boundaries"], "method": "Landauer transmission at zero bias between two semi-infinite perfect crystals, from plane-wave PAW DFT in our DFT code, in r²SCAN, PBEsol, LAK (the meta-GGA of Lebeda, Aschebrock and Kümmel) and PBEsol+SOC (with spin–orbit coupling), all on one structure. The junction's potential comes from a slab of 117 atoms, with about 15 Å or more of each crystal, k-points that span 38 Å or more, a Gaussian smearing of 0.1 eV and no search for lower electronic states. Each crystal's potential comes from a bulk run of its own. The plane waves fade out smoothly around 570 eV in r²SCAN, 330 eV in PBEsol, 570 eV in LAK and 330 eV in PBEsol+SOC. The conductance per area, G, is averaged over the electrons' energies at 300 K, with the atoms at rest, and is summed over 501 inequivalent k-points in r²SCAN, which the program refined. With G₁ and G₂ the perfect crystals' ballistic conductances, the specific resistance is 1/G − (1/G₁ + 1/G₂)/2, a formula that takes the arriving electrons' directions to be randomised. 1 fΩ m² is 10⁻¹⁵ Ω m². Those sizes and methods are of the cell with 3.19 guests per nm². The clean boundary has the same cutoffs, in its own repeat.", "structure_found_by": "The clean boundary is flat, ordered and at 0 K. 18,417 trials on interatomic potentials, ranked by the learned potential PET-MAD, proposed its forms. r²SCAN relaxed the best in a periodic bicrystal, whose boundaries are about 12 Å apart, and this is the lowest that ended soundly, or the simplest that ties with it. It was then set between two perfect crystals at r²SCAN's lattice, which were held at the offset of that bicrystal's grains, and r²SCAN relaxed the 23 Å between them again, in a slab with about 7 Å or more of each. At 0.8 guests per nm², a learned potential proposed the guest's sites, r²SCAN relaxed 9 of them, and the lowest sound one was taken. Each denser cell starts from that site in a smaller repeat, with no new search, so it needn't be the lowest form at its coverage, and whether it would form wasn't calculated. Every cell was relaxed as a bicrystal with guests at one of its two boundaries, whose grains could part and slide, and then between perfect crystals as the clean one was. The guests are an ordered array, and not a random one. The dilute guest had no moment over 0.1 μB, so no cell has spin.", "tests": "On 15 ordered grain boundaries in 11 conductors, 25 Å of each crystal in the slab changed the resistance by at most 0.5%. Relaxing a region about 10 Å thicker around each of those boundaries changed its resistance by at most 2%. As a second code, SIESTA with TBtrans repeated 200 of our smaller ordered boundaries in PBEsol, on the same structures and by the same formula. Of those, 95 had a guest, and 183 were drawn at random. It gave no result on 2 more. Our DFT code's whole resistance differed from SIESTA's by a median 1.3%, and by at most 20%. In seven null tests, in which the guest was the host's own atom in a shaken supercell, the resistance came within 1.5% of the clean boundary's, and our margin for a real change is twice that. Without the refined run, what the guests add in the main method moved by a median 0.2% of the clean boundary's resistance, and by at most 3%, in 51 cells of 19 cases. A null test at copper's coherent twin was then 3.6% off, so without that run the margin is 7% at a boundary that reflects under a tenth.", "lab_check": "We found no usable measurement of what a known amount of an impurity adds to a boundary's resistance. On elemental metals' clean boundaries this method missed its lab check, as in earlier studies, since real polycrystals resisted up to several times as much.", "doubts": ["Some of these results are doubtful; see the notes after them."], "the_dilute_site": {"about": "In r²SCAN, PBEsol and RPBE, on r²SCAN's structures, scaled to each method's lattice, at a fixed length and at 0 K. A negative energy favours the boundary over the guest's lowest site in the bulk. In 20 tests, twice the area moved such an energy by about 0.04 eV on average (3 to 6% of the mean size), and by 0.2 eV at most. The lab check above isn't of these energies.", "sort": "in place of Ir", "distance_from_the_boundary's_plane_A": 0.39, "segregation_energy_eV": {"r²SCAN": -0.89, "PBEsol": -0.89, "RPBE": -0.87}}, "by_coverage": [{"guests_per_nm2": 0.8, "guests'_spacing_along_their_rows_and_between_those_A": [10.9, 11.5], "doubts": ["Some of these results are doubtful; see the notes after them."], "results": {"r²SCAN": {"specific_resistance_fOhm_m2": 0.577, "conductance_per_fOhm_m2": 0.9379, "perfect_crystal's_ballistic_conductance_per_fOhm_m2": 2.04, "percent_of_channels_reflected": 54.1, "program's_estimate_of_the_k_sum's_error_in_the_conductance_percent": 0.7}, "PBEsol": {"specific_resistance_fOhm_m2": 0.565, "conductance_per_fOhm_m2": 0.9519, "perfect_crystal's_ballistic_conductance_per_fOhm_m2": 2.06, "percent_of_channels_reflected": 53.8, "program's_estimate_of_the_k_sum's_error_in_the_conductance_percent": 0.7}, "LAK": {"specific_resistance_fOhm_m2": 0.602, "conductance_per_fOhm_m2": 0.9102, "perfect_crystal's_ballistic_conductance_per_fOhm_m2": 2.01, "percent_of_channels_reflected": 54.8, "program's_estimate_of_the_k_sum's_error_in_the_conductance_percent": 0.7}, "PBEsol+SOC": {"specific_resistance_fOhm_m2": 0.61, "conductance_per_fOhm_m2": 0.889, "perfect_crystal's_ballistic_conductance_per_fOhm_m2": 1.94, "percent_of_channels_reflected": 54.3, "program's_estimate_of_the_k_sum's_error_in_the_conductance_percent": 0.8}}, "clean_boundary's_specific_resistance_fOhm_m2": {"r²SCAN": 0.55, "PBEsol": 0.543, "LAK": 0.57, "PBEsol+SOC": 0.584}, "added_resistance_fOhm_m2": {"r²SCAN": 0.027, "PBEsol": 0.022, "LAK": 0.032, "PBEsol+SOC": 0.026}, "added_as_percent_of_the_clean": {"r²SCAN": 5, "PBEsol": 4, "LAK": 6, "PBEsol+SOC": 4}, "agreement": "All 4 methods with a value have it raise the resistance, by 4% to 6%.", "in_r²SCAN": {"guest's_neighbours_within_1.25_times_its_shortest_bonds_A": {"Ir": [2.44, 2.44, 2.5, 2.5, 2.53, 2.53, 2.83, 2.83]}, "widening_over_the_clean_boundary_A": -0.03, "grains'_slide_from_the_start_A": 0.09, "largest_change_in_a_distance_under_3.5_A_from_the_start_A": 0.09, "guest's_Bader_charge_e": 1.31}, "notes_on_the_results": {"doubts": ["In r²SCAN and PBEsol and LAK and PBEsol+SOC this cell or the clean one lacks the second, refined self-consistent run, so their difference is less sure."]}}, {"guests_per_nm2": 3.19, "guests'_spacing_along_their_rows_and_between_those_A": [2.7, 11.5], "doubts": ["Some of these results are doubtful; see the notes after them."], "results": {"r²SCAN": {"specific_resistance_fOhm_m2": 0.629, "conductance_per_fOhm_m2": 0.8956, "perfect_crystal's_ballistic_conductance_per_fOhm_m2": 2.05, "percent_of_channels_reflected": 56.3, "program's_estimate_of_the_k_sum's_error_in_the_conductance_percent": 0.8}, "PBEsol": {"specific_resistance_fOhm_m2": 0.614, "conductance_per_fOhm_m2": 0.9103, "perfect_crystal's_ballistic_conductance_per_fOhm_m2": 2.06, "percent_of_channels_reflected": 55.9, "program's_estimate_of_the_k_sum's_error_in_the_conductance_percent": 0.8}, "LAK": {"specific_resistance_fOhm_m2": 0.66, "conductance_per_fOhm_m2": 0.8659, "perfect_crystal's_ballistic_conductance_per_fOhm_m2": 2.02, "percent_of_channels_reflected": 57.1, "program's_estimate_of_the_k_sum's_error_in_the_conductance_percent": 0.8}, "PBEsol+SOC": {"specific_resistance_fOhm_m2": 0.659, "conductance_per_fOhm_m2": 0.8533, "perfect_crystal's_ballistic_conductance_per_fOhm_m2": 1.95, "percent_of_channels_reflected": 56.2, "program's_estimate_of_the_k_sum's_error_in_the_conductance_percent": 0.8}}, "clean_boundary's_specific_resistance_fOhm_m2": {"r²SCAN": 0.55, "PBEsol": 0.543, "LAK": 0.57, "PBEsol+SOC": 0.584}, "added_resistance_fOhm_m2": {"r²SCAN": 0.079, "PBEsol": 0.071, "LAK": 0.09, "PBEsol+SOC": 0.075}, "added_as_percent_of_the_clean": {"r²SCAN": 14, "PBEsol": 13, "LAK": 16, "PBEsol+SOC": 13}, "agreement": "All 4 methods with a value have it raise the resistance, by 13% to 16%.", "in_r²SCAN": {"guest's_neighbours_within_1.25_times_its_shortest_bonds_A": {"Ir": [2.43, 2.43, 2.45, 2.45, 2.45, 2.45], "Si": [2.72, 2.72]}, "widening_over_the_clean_boundary_A": -0.11, "grains'_slide_from_the_start_A": 0.22, "largest_change_in_a_distance_under_3.5_A_from_the_start_A": 0.26, "guest's_Bader_charge_e": 1.54}, "notes_on_the_results": {"doubts": ["In r²SCAN and PBEsol and LAK and PBEsol+SOC this cell or the clean one lacks the second, refined self-consistent run, so their difference is less sure."]}}], "the_boundary": {"about": "In r²SCAN, for the clean boundary in the periodic bicrystal. A bond joins atoms within 3.28 Å. An atom is disturbed if its neighbours lie, as a root mean square, over a tenth of the shortest bond from their places in either grain.", "lattice_constants_A": [3.845, 3.845, 3.845], "energy_J_m2": 1.63, "excess_volume_A3_per_A2": 0.31, "repeat's_area_A2": 31.4, "the_boundary's_plane_is": "no mirror or glide plane", "disturbed_atoms_per_nm2": 38.3, "net_bonds_missing_per_nm2": 19.1, "shortest_distances_A": {"bicrystal": {"Ir–Ir": 2.56}, "bulk": {"Ir–Ir": 2.72}}}, "structure_at_3.19_guests_per_nm2": {"guest's_place_among_the_atoms_between_counted_from_0": 25, "repeat_in_the_plane_A": [[2.7188, 0.0, 0.0], [0.0, 11.5349, 0.0]], "lower_crystal": {"fills_the_heights_below_A": 0.015, "vectors_A": [[-2.7188, 0.0, 0.0], [0.0, -11.5349, 0.0], [1.3594, -4.4858, 0.4531]], "atoms_A": [["Ir", 2.04, 1.389, 5.68]]}, "atoms_between_A": [["Ir", 2.04, 9.082, 0.249], ["Ir", 0.68, 4.594, 0.695], ["Ir", 2.04, 0.105, 1.159], ["Ir", 0.68, 7.161, 1.602], ["Ir", 2.04, 2.668, 2.043], ["Ir", 0.68, 9.725, 2.527], ["Ir", 2.04, 5.232, 2.952], ["Ir", 0.68, 0.75, 3.419], ["Ir", 2.04, 7.804, 3.869], ["Ir", 0.68, 3.3, 4.3], ["Ir", 2.04, 10.378, 4.81], ["Ir", 0.68, 5.879, 5.204], ["Ir", 2.04, 1.386, 5.7], ["Ir", 0.68, 8.451, 6.138], ["Ir", 2.04, 3.93, 6.531], ["Ir", 0.68, 10.997, 7.08], ["Ir", 2.039, 6.534, 7.462], ["Ir", 0.68, 1.982, 7.998], ["Ir", 2.04, 9.082, 8.441], ["Ir", 0.68, 4.612, 8.674], ["Ir", 2.04, 0.09, 9.432], ["Ir", 0.68, 7.171, 9.727], ["Ir", 2.039, 2.766, 10.207], ["Ir", 0.68, 9.65, 10.734], ["Ir", 0.68, 5.009, 11.169], ["Si", 0.68, 1.806, 11.979], ["Ir", 2.04, 7.187, 12.107], ["Ir", 2.04, 11.329, 12.29], ["Ir", 2.04, 4.681, 13.298], ["Ir", 0.68, 9.166, 13.498], ["Ir", 2.04, 2.125, 13.989], ["Ir", 0.68, 6.634, 14.483], ["Ir", 2.04, 11.041, 14.941], ["Ir", 0.68, 3.977, 15.451], ["Ir", 2.04, 8.503, 15.803], ["Ir", 0.68, 1.414, 16.287], ["Ir", 2.04, 5.93, 16.744], ["Ir", 0.68, 10.419, 17.189], ["Ir", 2.04, 3.348, 17.689], ["Ir", 0.68, 7.857, 18.087], ["Ir", 2.04, 0.802, 18.556], ["Ir", 0.68, 5.286, 19.003], ["Ir", 2.04, 9.771, 19.449], ["Ir", 0.68, 2.719, 19.936], ["Ir", 2.04, 7.209, 20.358], ["Ir", 0.68, 0.155, 20.813], ["Ir", 2.04, 4.647, 21.278], ["Ir", 0.68, 9.127, 21.724], ["Ir", 2.04, 2.074, 22.185], ["Ir", 0.68, 6.566, 22.627], ["Ir", 2.04, 11.047, 23.083]], "upper_crystal": {"fills_the_heights_above_A": 23.314, "vectors_A": [[2.7188, 0.0, 0.0], [0.0, 11.5349, 0.0], [-1.3594, 4.4858, 0.4531]], "atoms_A": [["Ir", 0.68, 10.406, 17.196]]}}, "notes_on_the_results": {"doubts": ["Few or none of the search's random starts led straight to this form, so a lower one may well exist."]}, "run_times": ["r²SCAN relaxation between two leads, in our DFT code (81 atoms): 20 s on one H200.", "r²SCAN relaxation of a bicrystal and its third vector, in our DFT code, 2 runs (200 atoms): 287 to 1,134 s each on 32 vCPUs (AMD EPYC, AMD EPYC 9755).", "r²SCAN relaxation between two leads, in our DFT code, in which at least one calculation stopped for want of memory: 956 s on 32 vCPUs (AMD EPYC 9755).", "r²SCAN relaxation between two leads, in our DFT code (324 atoms): 96 s on one H100.", "r²SCAN transmission in our DFT code (468 atoms): 3,866 s on one H100.", "PBEsol transmission in our DFT code (468 atoms): 816 s on one H100.", "LAK transmission in our DFT code (468 atoms): 3,856 s on one H100.", "transmission in our DFT code, with no result as it ran out of memory: 447 s on one H100.", "PBEsol+SOC transmission in our DFT code, in which at least one calculation stopped for want of memory: 2 s on 32 vCPUs (AMD EPYC 9755).", "PBEsol+SOC transmission in our DFT code, 3 runs (117 to 468 atoms): 280 to 12,641 s each on one H100.", "r²SCAN transmission in our DFT code, 2 runs (117 atoms): 1,608 to 1,799 s each on 32 vCPUs (AMD EPYC 9755, Intel Xeon).", "PBEsol transmission in our DFT code, 2 runs (117 atoms): 1,404 to 1,664 s each on 32 vCPUs (AMD EPYC 9755, Intel Xeon).", "LAK transmission in our DFT code, 2 runs (117 atoms): 1,402 to 2,940 s each on 32 vCPUs (AMD EPYC 9755, Intel Xeon).", "r²SCAN relaxation of a bicrystal and its third vector, in our DFT code, 2 runs (50 atoms): 140 to 148 s each on 16 vCPUs (AMD EPYC 9755, Intel Xeon).", "r²SCAN relaxation between two leads, in our DFT code (81 atoms): 243 s on 32 vCPUs (AMD EPYC 9755)."]}